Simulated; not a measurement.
{"formula": "Mg6AuBi2", "space_group": "P-62m", "property": "optical response and colour of a metal", "method": {"name": "r²SCAN", "program": "dft", "known_error": "In our tests on 21 metals, its reflectance near 633 nm missed the measured one by 4 percentage points in the median, but by 19 to 28 in copper, TiN and AuAl₂, and in an earlier test by 38 in VN."}, "notes": ["The spectrum is that of independent particles, without local fields or spin–orbit coupling. The free electrons' damping isn't calculated, but taken as 0.1 eV. The transitions between bands are smeared by 0.1 eV, and their lifetimes, which would smooth peaks and dips, are left out.", "A reflectance is a flat surface's at normal incidence, and the colour is that of its mirror reflection in daylight. They and ε are means over polarisations. The film is free-standing and has that mean ε, and the sunlight is AM1.5G. The sphere is far smaller than the wavelength, and a value for a range is a mean over photon energy.", "The lowest plasmon is taken as the first energy at which ε₁ rises through zero with an ε₂ under 2, or under 5 if that zero is sharp. The strongest peak of energy loss can lie far higher. Over 8 eV ε₁ often grazes zero, so the plasmon can be many eV wide, and another zero could have counted. Its energy hasn't been tested against measurement."], "structure": {"cell": {"a": 7.615, "c": 4.187}, "sites": [["Mg", "3f", 0.3662, 0, 0], ["Mg", "3g", 0.7643, 0, 0.5], ["Au", "1a", 0, 0, 0], ["Bi", "2d", "1/3", "2/3", 0.5]], "relaxed_in": "r²SCAN", "starting_structure": "a calculated one from the Alexandria database"}, "values": {"unscreened_plasma_energy_of_free_electrons_eV": 3.2, "least_unscreened_plasma_energy_over_polarisations_eV": 2.1, "polarisation_of_plasmon_and_onset": "along c", "lowest_plasmon_eV": 12.35, "interband_onset_eV": null, "reflectance_percent": {"450 nm": 59, "550 nm": 60, "633 nm": 59, "650 nm": 59}, "permittivity_at_633_nm": {"ε1": 8.0, "ε2": 32}, "interband_ε2": {"0.5 eV": 9.2, "0.75 eV": 7.8, "1 eV": 14, "1.25 eV": 28, "1.5 eV": 22, "2 eV": 32, "3 eV": 18, "5 eV": 4.6}, "colour_CIELAB": {"L*": 82, "a*": 0, "b*": 1, "C*": 1}, "sunlight_absorbed_by_an_opaque_piece_percent": 44, "daylight_through_a_10_nm_film_percent": 14, "width_of_hyperbolic_range_eV": 0.19, "absorption_of_a_small_sphere_in_water_um2_per_um3": {"400 to 700 nm": 11, "700 to 1350 nm": 3.1}, "mean_interband_ε2_from_800_to_2500_nm": 16}, "ground_state": {"method": "r²SCAN", "program": "dft", "energy_above_hull_meV_per_atom": 15, "magnetic_order": "none"}, "notes_on_the_results": {"notes": ["The free electrons' plasma energy is 3.20 eV (2.1 across c and 4.7 along c). The plasmon is given for light polarised along c, where the crystal conducts best. That polarisation's ε₁ first rises through zero at 0.83 eV, but with an ε₂ of 8.8 that is too damped to count as a plasmon. The lowest zero that is sharp, or has little loss, is the plasmon at 12.35 eV.", "Up to 8 eV, the mean ε₂ of the transitions between bands has a local peak of 33 at 1.9 eV. For light polarised along c, the ε₂ of the transitions between bands is already over 1 at 0.3 eV, the lowest energy that is looked at, so no onset is given. A clear window, in which it stays under 1 just above the plasmon, is looked for only where the plasmon lies under 5 eV.", "At 633 nm, by axis, ε is 14 + 36i across c and −4.2 + 25i along c.", "Between 0.5 and 5 eV, a small sphere of it in water absorbs with its most prominent peak at 3.28 eV, where its cross-section for each volume is 25 μm² per μm³ and ε is −0.39 + 10i for the polarisation that absorbs most. By 5 eV that cross-section has risen further, to 91. The sphere's plasmon needs ε₁ near −3.5 and a small ε₂.", "From 0.56 eV to 0.75 eV the crystal is hyperbolic: ε₁ is negative for one polarisation and positive for another, and in both larger in size than ε₂. The loss matters least at 0.71 eV, where ε is 20 + 12i across c and −14 + 8.2i along c. Its lower end is set by the positive ε₁, and just beyond it ε is 15 + 15i across c. Its upper end is set by the negative ε₁, and just beyond it ε is −7.4 + 7.9i along c."]}, "run_times": {"this_property": ["r²SCAN single point with independent-particle optics (9 atoms, 396 k-points, 117 bands, k·p interpolation between the k-points): 74 s on 4 vCPUs (AMD EPYC)."]}}